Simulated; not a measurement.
{"formula": "C16H30Si2", "space_group": "P-1", "property": "refractive index and optical absorption", "method": {"name": "r²SCAN+rVV10 by independent particles, moved to HSE06's gap, without excitons, local fields, phonons or spin–orbit coupling", "program": "dft", "known_error": "In our tests on three crystals of molecules or rare-gas atoms the refractive index was 6 to 9% too high, partly because their relaxed cells are denser than the measured ones."}, "notes": ["Local fields, which are strong in a molecule or a molecular ion, would lower the index most along its bonds, and can halve the birefringence.", "The onsets rest on HSE06's gap, which is too narrow in such crystals, and leave out excitons, which lower a real edge and so take back much of that error, or reverse it. In our two tests, that gap lay 0.3 and 0.4 eV above the measured edge of absorption.", "Coordinates of k are in the reciprocal axes of the conventional cell.", "The remaining notes are on the crystal's structure and ground state.", "In a crystal of molecules, the gap in r²SCAN+rVV10 was typically 35 to 45% narrower than by G₀W₀ in our tests."], "structure": {"cell": {"a": 6.167, "b": 8.835, "c": 8.791, "alpha": 70.16, "beta": 72.19, "gamma": 84.26}, "sites": [["Si", "2i", 0.0531, 0.265, 0.3073], ["C", "2i", 0.0263, 0.2427, 0.1095], ["C", "2i", 0.0568, 0.9209, 0.5056], ["C", "2i", 0.1151, 0.557, 0.6527], ["C", "2i", 0.2337, 0.8994, 0.3855], ["C", "2i", 0.359, 0.2996, 0.2823], ["C", "2i", 0.3774, 0.7981, 0.1449], ["C", "2i", 0.3504, 0.1224, 0.7248], ["C", "2i", 0.4085, 0.8624, 0.2753], ["H", "2i", 0.0243, 0.4464, 0.74], ["H", "2i", 0.1161, 0.3407, -0.001], ["H", "2i", 0.0986, 0.1293, 0.0933], ["H", "2i", 0.1391, 0.5582, 0.524], ["H", "2i", 0.1523, 0.7537, 0.8881], ["H", "2i", 0.1998, 0.8027, 0.1457], ["H", "2i", 0.2833, 0.5534, 0.6708], ["H", "2i", 0.2506, 0.0445, 0.8481], ["H", "2i", 0.2673, 0.2401, 0.7026], ["H", "2i", 0.3729, 0.3391, 0.384], ["H", "2i", 0.3422, 0.0732, 0.6286], ["H", "2i", 0.4329, 0.3935, 0.162], ["H", "2i", 0.4339, 0.6726, 0.1704], ["H", "2i", 0.4616, 0.1913, 0.2842], ["H", "2i", 0.4813, 0.8649, 0.0177]], "relaxed_in": "r²SCAN+rVV10", "starting_structure": "a measured one from the Crystallography Open Database"}, "values": {"refractive_index_at_long_wavelengths": 1.68, "electronic_permittivity": 2.81, "refractive_index_at_589_nm": 1.71, "refractive_index_at_589_nm_by_polarisation": {"at 36° from c": 1.58, "at 28° from b": 1.6, "at 55° from a": 1.92}, "birefringence_at_long_wavelengths": 0.292, "birefringence_at_589_nm": 0.337, "abbe_number": 29, "onset_of_direct_absorption_at_1_per_μm_eV": 4.94, "onset_above_band_gap_eV": 0.09, "onset_of_direct_absorption_at_10_per_μm_eV": 4.99, "direct_absorption_at_589_nm_per_μm": 0, "efficiency_of_an_ideal_solar_cell_0.5_μm_thick_by_direct_absorption_percent": 0.0}, "ground_state": {"method": "r²SCAN+rVV10", "program": "dft", "energy_above_hull_meV_per_atom": 123, "magnetic_order": "none"}, "notes_on_the_results": {"notes": ["Every transition is moved up by 0.92 eV, which makes the least direct gap 4.94 eV, as in HSE06. The band gap in HSE06 is 4.85 eV, and without phonons nothing is absorbed between the two.", "The transition across r²SCAN+rVV10's least direct gap, at a point near k = (0.31, −0.35, 0.23), is weak: its Kane energy 2|p|²/m is 0.08 eV, as a mean over polarisations. The first transition at that point whose mean Kane energy is 1 eV or more lies 0.37 eV higher. But absorption is strong just above that gap, so the transition across the least direct gap doesn't describe the edge.", "Some polarisation reaches 1 per μm at 4.94 eV, and at 6.22 eV all of them do, a spread of 1.28 eV. The first polarisation lies at 44° from c and the last at 36° from c, 78° apart. In between, the strongest absorption falls back to 0.00 per μm, at 5.14 eV.", "Up to 12 eV, the mean ε₂, smoothed by 0.1 eV, has peaks of 5.6 at 5.3 eV, 2.9 at 6.0 eV, 1.2 at 6.9 eV and 1.4 at 8.0 eV.", "The remaining notes are on the crystal's structure and ground state.", "Its volume ends 9% smaller than in the measured structure from which it began. The calculation leaves out thermal and zero-point expansion."]}, "run_times": {"this_property": ["HSE06 single point with band energies (48 atoms, 12 k-points, bands at 7 k-points): 14 s on 16 vCPUs (AMD EPYC).", "r²SCAN+rVV10 single point with independent-particle optics (48 atoms, 45 k-points, 160 bands, k·p interpolation between the k-points): 30 s on 16 vCPUs (AMD EPYC).", "r²SCAN+rVV10 single point with independent-particle optics (48 atoms, 45 k-points, 1 k-point for the optics, 71 empty bands): 22 s on 16 vCPUs (AMD EPYC).", "Together these used 18 vCPU-minutes."]}}